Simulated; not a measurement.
{"formula": "BaGaF5", "space_group": "C2/c", "property": "effective masses", "method": {"name": "r²SCAN without spin–orbit coupling or phonons, as the bare bands' conductivity masses, averaged over each edge's carriers at 300 K", "program": "The DFT code and BoltzTraP2 26.3.1", "known_error": "We have no test on bands as narrow as its holes', whose masses depend strongly on the functional, and whose real carriers often hop as small polarons, while in our tests the electrons' masses of 12 semiconductors were 8% off HSE06's."}, "notes": ["A carrier's mass is the harmonic mean over directions.", "The distance to the next band is the least at one k-point, among the states within 0.1 eV of the edge.", "Values are capped at 50 mₑ. A heavier mass is only rough, and the interpolation's noise can make it far too light.", "The remaining notes are on the crystal's structure and ground state.", "The gap of a halide in r²SCAN is typically 25 to 35% too narrow, by our tests."], "caution": "The crystal's structure or ground state is in some doubt; see the notes after the results.", "structure": {"cell": {"a": 9.609, "b": 6.999, "c": 7.968, "beta": 114.62}, "sites": [["Ba", "4e", 0, 0.4522, 0.25], ["Ga", "4a", 0, 0, 0], ["F", "4e", 0, 0.0543, 0.25], ["F", "8f", 0.0187, 0.2666, 0.9753], ["F", "8f", 0.2084, 0.0256, 0.6073]], "relaxed_in": "r²SCAN", "starting_structure": "a guess, made by putting other elements into a structure that a learned potential had relaxed, and scaling its cell"}, "values": {"electron_mass_mₑ": 0.58, "electron_masses_by_direction_mₑ": {"at 12° from c": 0.55, "at 12° from the normal to the bc plane": 0.57, "along b": 0.63}, "electron_density_of_states_mass_mₑ": 0.57, "effective_density_of_conduction_states_at_300_K_per_cm3": 1.1e+19, "conduction_bottom_at": "Γ", "distance_to_the_next_conduction_band_eV": 1.98, "hole_mass_mₑ": 20, "hole_masses_by_direction_mₑ": {"at 8° from c": 9.5, "at 8° from the normal to the bc plane": 34, "along b": "over 50"}, "hole_density_of_states_mass_mₑ": 26, "effective_density_of_valence_states_at_300_K_per_cm3": 3.3e+21, "valence_top_at": "Γ", "distance_to_the_next_valence_band_eV": 0.0}, "ground_state": {"method": "r²SCAN", "program": "dft", "energy_above_hull_meV_per_atom": 82, "magnetic_order": "none"}, "notes_on_the_results": {"notes": ["Holes, whose edge lies at Γ: 9.52 mₑ at 8° from c, 33.9 at 8° from the normal to the bc plane and 57 along b, with a harmonic mean of 19.7. Their density-of-states mass, with all bands and valleys, is 25.9 mₑ. At the edge's own wavevector, the next band lies 0.04 eV lower. Among the states within 0.1 eV of the edge, that vertical distance falls to zero.", "The remaining notes are on the crystal's structure and ground state.", "Started from a learned potential's guess instead, DFT relaxes the crystal into another form, with space group C2/c and 14.34 Å³ per atom, which is 4 meV per atom lower.", "The crystal lies 82 meV per atom above another structure of this formula, a measured one (COD 1529817) in space group P2_12_12_1."]}, "run_times": {"this_property": ["r²SCAN single point with band energies, 5 runs (14 atoms, 45 k-points): from 9 s (bands at 72 k-points) to 18 s (bands at 258 k-points) on 16 vCPUs (AMD EPYC), summing to 70 s.", "BoltzTraP2, band interpolation and Boltzmann transport (14 atoms, 10 bands, 592 irreducible k-points): 7 s on 4 vCPUs (Intel Xeon).", "Together these used 19 vCPU-minutes."]}}